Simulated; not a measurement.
{"formula": "Ho2CuB8O16", "space_group": "Pbam", "property": "magnetic ground state among collinear orders", "method": {"name": "r²SCAN+U (U = 3 eV on Cu)", "program": "our DFT code", "known_error": "It can choose the wrong order, or give one to a crystal that really has none, and on three antiferromagnets of divalent Cu in our tests, r²SCAN with a U made the strongest coupling 1.3 to 1.9 times the measured one. Its competing phases and elements may have used any of our builds. Put on one zero, their energies agreed within 0.13 meV per atom in nine of ten, but about one magnetic run in fifty ended in another state."}, "notes": ["The moments are spins alone, and a site's is that within a sphere whose radius is about 0.4 of its atom's shortest bond.", "A label such as O3 counts that element's sites, in the structure's order.", "Ho is calculated as trivalent, with its 4f electrons held in the core, so their moment and levels are left out. Its PAW file is pslibrary's, regenerated with an added f projector that was set by agreement with VASP.", "This is the lowest state found from nine collinear starts.", "In our tests on ten oxides and oxychlorides of divalent Cu, the gap in r²SCAN with a U missed measured ones by 0.4 eV on average, and was from 1.0 too narrow to 0.4 too wide."], "caution": "Some of these results are doubtful; see the notes after them.", "structure": {"cell": {"a": 6.115, "b": 8.435, "c": 10.181}, "sites": [["Ho", "4e", 0, 0, 0.318], ["Cu", "2a", 0, 0, 0], ["B", "4f", 0, 0.5, 0.3062], ["B", "4h", 0.116, 0.3165, 0.5], ["B", "8i", 0.1199, 0.6933, 0.1229], ["O", "4g", 0.1505, 0.6262, 0], ["O", "4h", 0.066, 0.1615, 0.5], ["O", "8i", 0.0647, 0.8455, 0.14], ["O", "8i", 0.1493, 0.4001, 0.3839], ["O", "8i", 0.1544, 0.5942, 0.2299]], "relaxed_in": "r²SCAN+U (U = 3 eV on Cu)", "starting_structure": "a measured one from the Crystallography Open Database"}, "values": {"magnetic_order_without_4f_moments": "ferromagnetic", "kind_of_order_is_decided_in_this_method": false, "net_moment_without_4f_moments_μB_per_formula_unit": 1.0, "magnetisation_without_4f_moments_T": 0.044, "site_moments_without_4f_moments_μB": {"Cu": 0.74, "O3": 0.05}}, "ground_state": {"method": "r²SCAN+U", "program": "our DFT code", "energy_above_hull_meV_per_atom": 22}, "notes_on_the_results": {"notes": ["The magnetic order is undecided, since the lowest states are too close to rank with confidence. One of them has opposed spins and no net moment, and the values are for another.", "The electrons with a U may settle in several states, and this is the lowest that a search found in this cell."]}}